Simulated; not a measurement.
{"formula": "BaIrIn4", "space_group": "Pmma", "property": "Bader charges", "method": {"name": "r²SCAN, with Bader's analysis of the density", "program": "our DFT code", "known_error": "In our tests on over 100 crystals, our DFT code's and VASP's mean charges of an element differed by 0.01 e in the median, and by about 0.3 e at most, in perchlorates, where our DFT code's match a calculation with all the electrons."}, "notes": ["Sites are numbered by element in the order of the structure's list, and are given only where an element's atoms differ by 0.05 e or more.", "A Bader charge is not an oxidation state: in a salt it's usually smaller, and in an alloy it also counts how the atoms share the space.", "Our own script averages the atoms' charges, and gives any maximum of the density on a bond between two like atoms of a non-metal or metalloid to those atoms.", "Electrons between the atoms, as in an electride, count as an atom's unless the density has a maximum there.", "The values leave out spin–orbit coupling."], "structure": {"cell": {"a": 8.701, "b": 4.41, "c": 8.017}, "sites": [["Ba", "2e", 0.25, 0, 0.3947], ["Ir", "2e", 0.25, 0, 0.819], ["In", "2a", 0, 0, 0], ["In", "2f", 0.25, 0.5, 0.056], ["In", "4j", 0.0696, 0.5, 0.7045]], "relaxed_in": "r²SCAN", "starting_structure": "a measured one from the Crystallography Open Database"}, "values": {"mean_charges_e": {"Ba": 1.19, "Ir": -1.4, "In": 0.05}, "charges_of_unlike_sites_e": {"In1": 0.33, "In2": -0.05, "In3": -0.04}, "mean_basin_volumes_Å3": {"Ba": 28.0, "Ir": 25.4, "In": 25.1}}, "ground_state": {"method": "r²SCAN", "program": "our DFT code", "energy_above_hull_meV_per_atom": 2, "magnetic_order": "none"}, "run_times": {"this_property": ["Our DFT code, r²SCAN single point with Bader charges (12 atoms, 300 k-points): 13 s on 16 vCPUs (AMD EPYC)."]}}